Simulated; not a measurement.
{"formula": "AgCuHgSnS4", "space_group": "I-4", "property": "optical response and colour of a metal", "method": {"name": "r²SCAN", "program": "dft", "known_error": "In our tests on 21 metals, its reflectance near 633 nm missed the measured one by 4 percentage points in the median, but by 19 to 28 in copper, TiN and AuAl₂, and in an earlier test by 38 in VN."}, "notes": ["The spectrum is that of independent particles, without local fields or spin–orbit coupling. The free electrons' damping isn't calculated, but taken as 0.1 eV. The transitions between bands are smeared by 0.1 eV, and their lifetimes, which would smooth peaks and dips, are left out.", "A reflectance is a flat surface's at normal incidence, and the colour is that of its mirror reflection in daylight. They and ε are means over polarisations. The film is free-standing and has that mean ε, and the sunlight is AM1.5G. The sphere is far smaller than the wavelength, and a value for a range is a mean over photon energy. The dip is the lowest clear local minimum from 390 to 750 nm, and its place is only rough.", "The remaining notes are on the crystal's structure and ground state.", "r²SCAN puts Cu's and Ag's filled d levels too high, so such a compound's gap is typically 0.6 to 1.1 eV too narrow, and can close."], "caution": "Some of these results are doubtful; see the notes after them.", "structure": {"cell": {"a": 5.741, "c": 11.132}, "sites": [["Ag", "2a", 0, 0, 0], ["Cu", "2b", 0, 0, 0.5], ["Hg", "2c", 0, 0.5, 0.25], ["Sn", "2d", 0, 0.5, 0.75], ["S", "8g", 0.2198, 0.2427, 0.6176]], "relaxed_in": "r²SCAN", "starting_structure": "a calculated one from the Open Quantum Materials Database"}, "values": {"unscreened_plasma_energy_of_free_electrons_eV": null, "polarisation_of_plasmon_and_onset": "none, as they are those of the mean ε", "lowest_plasmon_eV": null, "interband_onset_eV": null, "reflectance_percent": {"450 nm": 24, "550 nm": 24, "633 nm": 26, "650 nm": 27}, "permittivity_at_633_nm": {"ε1": 6.4, "ε2": 5.3}, "dip_in_reflectance": {"wavelength_nm": 500, "reflectance_percent": 22}, "interband_ε2": {"0.5 eV": 3.3, "0.75 eV": 3.1, "1 eV": 3.0, "1.25 eV": 3.3, "1.5 eV": 4.3, "2 eV": 5.0, "3 eV": 3.8, "5 eV": 6.1}, "colour_CIELAB": {"L*": 57, "a*": 3, "b*": 1, "C*": 3}, "sunlight_absorbed_by_an_opaque_piece_percent": 73, "daylight_through_a_10_nm_film_percent": 62, "width_of_hyperbolic_range_eV": 0.0, "absorption_of_a_small_sphere_in_water_um2_per_um3": {"400 to 700 nm": 9.3, "700 to 1350 nm": 3.2}, "mean_interband_ε2_from_800_to_2500_nm": 3.3}, "ground_state": {"method": "r²SCAN", "program": "dft", "energy_above_hull_meV_per_atom": 2, "magnetic_order": "none"}, "notes_on_the_results": {"notes": ["In this method it is a semimetal, whose few free carriers depend on how the Fermi level is smeared. Their plasma energy comes out under 0.1 eV, which is too rough to count as a value, and the plasmon gets none either.", "Up to 8 eV, the mean ε₂ of the transitions between bands has local peaks of 6.3 at 1.8 eV, 7.1 at 4.2 eV and 7.2 at 5.8 eV. It is already over 1 at 0.3 eV, the lowest energy that is looked at, so no onset is given.", "At 633 nm, depending on the polarisation, it reflects 24% across c and 31% along c, a contrast of 7 points.", "The absorption of a small sphere of it in water has no strong, clear peak between 0.5 and 5 eV, but rises to 35 μm² per μm³ by 5 eV. The sphere's plasmon needs ε₁ near −3.5 and a small ε₂.", "From 7.81 eV to 8 eV, the highest that is looked at, ε₁ is negative for one polarisation and positive for another. But to count as hyperbolic it has to be larger in size than ε₂ in both, and no such range is 0.05 eV wide. Within that stretch it comes nearest at 7.94 eV, where ε is 0.67 + 5.8i across c and −0.73 + 6.5i along c."]}, "run_times": {"this_property": ["r²SCAN single point with independent-particle optics (8 atoms, 432 k-points, 52 empty bands): 5.0 min on 4 vCPUs (AMD EPYC)."]}}